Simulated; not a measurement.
{"formula": "Pd12PtAg3", "space_group": "P4/mmm", "property": "plasma frequency and Fermi velocity", "method": {"name": "r²SCAN", "program": "The DFT code and BoltzTraP2 26.3.1", "known_error": "In our tests on 28 metals, its plasma frequencies missed the measured ones by 13% in the median and were mostly too high, most of all in the magnets Fe and FeSn, at 1.7 and 2.6 times the measured."}, "notes": ["BoltzTraP2 interpolated the bands from 3750 irreducible k-points. The sums over the Fermi surface are at 300 K, without spin–orbit coupling. The plasma frequency is Drude's, unscreened. All electrons are taken to have one mean free path λ, which isn't calculated. Correlations that make electrons heavier are left out.", "These are the figures of the magnetic order that is given, and can change much with that order.", "The remaining notes are on the crystal's structure and ground state.", "The magnetic orders were compared without spin–orbit coupling, which is strong on Pt, and can change which is lowest."], "caution": "The crystal's structure or ground state is in some doubt; see the notes after the results.", "structure": {"cell": {"a": 3.943, "c": 15.797}, "sites": [["Pd", "1a", 0, 0, 0], ["Pd", "1b", 0, 0, 0.5], ["Pd", "2g", 0, 0, 0.249], ["Pd", "4i", 0, 0.5, 0.1224], ["Pd", "4i", 0, 0.5, 0.3744], ["Pt", "1c", 0.5, 0.5, 0], ["Ag", "1d", 0.5, 0.5, 0.5], ["Ag", "2h", 0.5, 0.5, 0.2487]], "relaxed_in": "r²SCAN", "starting_structure": "a calculated one from the Alexandria database"}, "values": {"plasma_frequency_eV": 4.81, "rms_fermi_velocity_1e5_m_per_s": 3.67, "resistivity_times_mean_free_path_1e-16_ohm_m2": 10.2, "lowest_plasma_frequency_eV": 4.51, "highest_plasma_frequency_eV": 4.96, "resistivity_times_mean_free_path_along_best_axis_1e-16_ohm_m2": 9.7, "resistivity_times_mean_free_path_along_worst_axis_1e-16_ohm_m2": 11.4, "spin_polarisation_of_current_percent": 30}, "ground_state": {"method": "r²SCAN", "program": "dft", "energy_above_hull_meV_per_atom": 15, "magnetic_order": "ferromagnetic", "kind_of_order_is_decided_in_this_method": false}, "notes_on_the_results": {"notes": ["The plasma frequency is 4.96 eV in the ab plane and 4.51 along c, with a root mean square of 4.81.", "The resistivity times λ is 9.70 × 10⁻¹⁶ Ω m² in the ab plane and 11.4 along c, with a harmonic mean of 10.2.", "The mean plasma frequency is 3.88 eV for the majority spin and 2.85 eV for the minority spin, which add in squares. In these sums the two spins have 0.31 and 0.70 states per eV and atom, with root-mean-square velocities of 5.30 and 2.62 × 10⁵ m/s. With one relaxation time, the current's spin polarisation is 30%, in favour of the majority spin.", "The remaining notes are on the crystal's structure and ground state.", "The magnetic order is undecided, since the lowest states are too close to rank with confidence. DFT often gives a metal weak moments that the real one lacks, so this one's may not be real."]}, "run_times": {"this_property": ["r²SCAN single point with band energies, 37 runs (16 atoms, 1,152 k-points, spin-polarised): from 58 s (bands at 182 k-points) to 5.8 min (bands at 225 k-points) on 16 vCPUs, summing to 84 min.", "BoltzTraP2, band interpolation and Boltzmann transport, 5 runs (16 atoms): from 25 s (32 bands, 44 irreducible k-points) to 43 s (33 bands, 1,356 irreducible k-points) on 4 vCPUs (AMD EPYC), summing to 2.6 min.", "BoltzTraP2, band interpolation and Boltzmann transport (16 atoms, 33 bands, 3,750 irreducible k-points): 94 s on 32 vCPUs (AMD EPYC).", "Together these used 23 vCPU-hours."]}}